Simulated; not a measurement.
{"formula": "C13H14Br2", "space_group": "P-1", "property": "spin–orbit splittings at the band edges", "method": {"name": "r²SCAN with spin–orbit coupling", "program": "dft", "known_error": "In our tests on 11 semiconductors with no atom heavier than tellurium, r²SCAN's split-off energies were typically 5% under the measured ones (in Carrier and Wei, arXiv:cond-mat/0403409), while its gaps are usually too narrow, and its spin splittings have had only one test against measurement (Sakano et al., arXiv:1205.3005)."}, "notes": ["The bands, and so the gap, were made self-consistent with spin–orbit coupling, with no atom moved.", "The crystal has an inversion, which with time reversal keeps every level twofold, so no band's spins are split.", "Coordinates of k are in the reciprocal axes of the conventional cell.", "The remaining notes are on the crystal's structure and ground state.", "In a crystal of molecules, the gap in r²SCAN+rVV10 was typically 35 to 45% narrower than by G₀W₀ in our tests."], "structure": {"cell": {"a": 7.323, "b": 9.306, "c": 9.867, "alpha": 111.29, "beta": 96.14, "gamma": 100.04}, "sites": [["C", "2i", 0.0313, 0.2507, 0.0564], ["C", "2i", 0.0633, 0.6518, 0.8309], ["C", "2i", 0.1345, 0.4153, 0.1681], ["C", "2i", 0.1862, 0.6819, 0.7306], ["C", "2i", 0.1863, 0.6594, 0.5723], ["C", "2i", 0.2446, 0.6042, 0.8288], ["C", "2i", 0.259, 0.985, 0.7341], ["C", "2i", 0.2689, 0.8165, 0.6971], ["C", "2i", 0.3095, 0.4583, 0.8142], ["C", "2i", 0.3725, 0.0311, 0.2919], ["C", "2i", 0.3832, 0.0104, 0.1347], ["C", "2i", 0.4104, 0.6171, 0.9361], ["C", "2i", 0.4437, 0.9385, 0.7489], ["H", "2i", -0.0092, 0.2355, 0.9421], ["H", "2i", 0.0692, 0.1495, 0.0722], ["H", "2i", 0.0551, 0.6473, 0.5022], ["H", "2i", 0.1598, 0.5087, 0.1267], ["H", "2i", 0.2449, 0.4233, 0.2547], ["H", "2i", 0.2251, 0.372, 0.8461], ["H", "2i", 0.2129, 0.0476, 0.836], ["H", "2i", 0.2241, 0.0211, 0.6434], ["H", "2i", 0.2829, 0.5923, 0.5166], ["H", "2i", 0.3413, 0.0988, 0.0987], ["H", "2i", 0.3483, 0.8904, 0.0519], ["H", "2i", 0.3939, 0.6357, 0.0486], ["H", "2i", 0.3826, 0.4084, 0.7244], ["H", "2i", 0.4503, 0.3303, 0.0744], ["Br", "2i", 0.2786, 0.2092, 0.4114], ["Br", "2i", 0.2917, 0.8465, 0.3357]], "relaxed_in": "r²SCAN+rVV10", "starting_structure": "a measured one from the Crystallography Open Database"}, "values": {"r²SCAN_gap_without_the_coupling_eV": 4.21, "r²SCAN_gap_with_the_coupling_eV": 4.21, "valence_top_at": "near k = (−0.46, 0.42, 0.37)", "conduction_bottom_at": "near k = (−0.46, 0.25, 0.46)", "valence_spin_splitting_meV": 0, "valence_spin_splitting_coefficient_α_eV_Å": 0, "conduction_spin_splitting_meV": 0, "conduction_spin_splitting_coefficient_α_eV_Å": 0}, "ground_state": {"method": "r²SCAN+rVV10", "program": "dft", "energy_above_hull_meV_per_atom": 352, "magnetic_order": "none"}, "notes_on_the_results": {"notes": ["Without the coupling, neither edge is a threefold level that lies clear of the other bands, so no split-off energy is given.", "The remaining notes are on the crystal's structure and ground state.", "Its volume ends 6% smaller than in the measured structure from which it began. The calculation leaves out thermal and zero-point expansion."]}, "run_times": {"this_property": ["r²SCAN single point, 2 runs (58 atoms): 6 s (24 k-points) and 31 s (80 k-points) on 16 vCPUs.", "r²SCAN single point with band energies, 3 runs (58 atoms, 24 k-points): from 10 s (bands at 15 k-points) to 15 s (bands at 78 k-points) on 16 vCPUs (AMD EPYC), summing to 39 s.", "r²SCAN+SOC single point with band energies (58 atoms, 24 k-points, with a search for the band edges over many further k-points): 49 s on 16 vCPUs (Intel Xeon).", "Together these used 33 vCPU-minutes."]}}